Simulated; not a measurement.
{"formula": "Ti2FeIr2AgAl2", "space_group": "P-4m2", "property": "relaxed structure and formation energy", "method": {"name": "r²SCAN", "program": "dft", "known_error": "On magnetic metals in our tests, it missed measured formation enthalpies by 0.08 eV per atom and volumes by 2% on average. Its competing phases and elements may have used any of our builds. Put on one zero, their energies agreed within 0.13 meV per atom in nine of ten, but about one magnetic run in fifty ended in another state."}, "notes": ["A learned potential took the relaxation's first steps, and DFT finished it. No distortion of lower symmetry was looked for, except any that an order of spins or orbitals brings, so the crystal may be unstable against one.", "The values with spin–orbit coupling rest on a further run, with no atom moved and the spins started along c. All the others leave it out.", "The hull is built from a list of measured and predicted phases of these elements, in the same method. Most of those were relaxed by a learned potential and then loosely by DFT, which in a few left the potential's cell as it was.", "In our tests the cohesive energies of 22 transition metals missed by 0.4 eV per atom on average, and a compound carries its elements' errors in proportion.", "The states at the Fermi level are averaged over about 0.1 eV.", "A label such as Ir1 counts that element's sites, in the structure's order.", "Our list of phases has no other structure of this formula, so none was compared.", "r²SCAN puts the magnetic metals Cr, Fe and Co too low in energy beside many of their compounds, so one that has been made can seem unstable, most of all where that element is among its competing phases. In our tests, the formation energies of CoSb, Co₂P, Zr₂Co, HfCo₂, FeGe, FeSi and Cr₃Si lay about 0.1 to 0.2 eV per atom above measured ones, but those of Pt's alloys with Cr or Fe (CrPt₃, FePt, FePt₃ and Fe₃Pt) lay about as far below.", "r²SCAN can give a metal moments that are too large, or that the real one lacks, and can choose the wrong order."], "values": {"formation_energy_eV_per_atom": -0.666, "energy_above_hull_meV_per_atom": 90, "cohesive_energy_eV_per_atom": 5.46, "band_gap_eV": 0.0, "states_at_fermi_level_per_eV_per_atom": 0.44, "unenhanced_sommerfeld_coefficient_mJ_per_K2_per_mol_of_atoms": 1.03, "density_g_per_cm3": 10.09, "volume_Å3_per_atom": 14.35, "magnetic_order": "antiferromagnetic", "kind_of_order_is_decided_in_this_method": true, "net_moment_μB_per_formula_unit": 0.0, "formation_energy_with_spin_orbit_eV_per_atom": -0.66, "band_gap_with_spin_orbit_eV": 0.0, "states_at_fermi_level_with_spin_orbit_per_eV_per_atom": 0.44, "dimensions_of_bonding": 3, "is_polar": false, "nearest_neighbours_Å": {"Ti–Fe": 2.6, "Ti–Ir": 2.6, "Fe–Al": 2.62, "Ir–Al": 2.62, "Ag–Al": 2.68}, "neighbours": {"Ti": "2 Fe at 2.60 Å, 4 Ir (2 at 2.60 and 2 at 2.71 Å), 2 Ag at 2.71 Å and 5 Al (1 at 2.96 and 4 at 3.04 Å)", "Fe": "4 Ti at 2.60 Å, 4 Al at 2.62 Å and 6 Ir (4 at 3.04 and 2 at 3.11 Å)", "Ir1": "4 Ti at 2.60 Å, 4 Al at 2.62 Å, 4 Fe at 3.04 Å and 2 Ag at 3.11 Å", "Ir2": "4 Al at 2.68 Å, 4 Ti at 2.71 Å, 4 Ag at 3.04 Å and 2 Fe at 3.11 Å", "Ag": "4 Al at 2.68 Å, 4 Ti at 2.71 Å and 6 Ir (4 at 3.04 and 2 at 3.11 Å)", "Al": "2 Fe at 2.62 Å, 4 Ir (2 at 2.62 and 2 at 2.68 Å), 2 Ag at 2.68 Å and 5 Ti (1 at 2.96 and 4 at 3.04 Å)"}, "lowest_mixture_of_other_formulas": [{"formula": "TiFeIrAl", "space_group": "F-43m", "share_of_atoms": 0.5, "formation_energy_eV_per_atom": -0.789, "structure_is_from": "Alexandria"}, {"formula": "Ti13Ir8Al9", "space_group": "R3m", "share_of_atoms": 0.162, "formation_energy_eV_per_atom": -0.921, "structure_is_by_analogy": true}, {"formula": "Ag", "share_of_atoms": 0.125}, {"formula": "Ir2TiAl", "space_group": "I4/mmm", "share_of_atoms": 0.12, "formation_energy_eV_per_atom": -1.078, "structure_is_from": "OQMD"}, {"formula": "Ti8Ir7Al15", "space_group": "Imm2", "share_of_atoms": 0.093, "formation_energy_eV_per_atom": -0.896, "structure_is_by_analogy": true}], "energy_above_that_mixture_meV_per_atom": 90}, "structure": {"cell": {"a": 4.297, "c": 6.218}, "sites": [["Ti", "2g", 0, 0.5, 0.2344], ["Fe", "1a", 0, 0, 0], ["Ir", "1b", 0.5, 0.5, 0], ["Ir", "1d", 0, 0, 0.5], ["Ag", "1c", 0.5, 0.5, 0.5], ["Al", "2g", 0, 0.5, 0.7588]], "relaxed_in": "r²SCAN", "before_relaxation": {"source": "a calculated one from the Open Quantum Materials Database", "space_group": "P-4m2", "cell": {"a": 4.307, "c": 6.216}, "sites": [["Ti", "2g", 0, 0.5, 0.2323], ["Fe", "1a", 0, 0, 0], ["Ir", "1b", 0.5, 0.5, 0], ["Ir", "1d", 0, 0, 0.5], ["Ag", "1c", 0.5, 0.5, 0.5], ["Al", "2g", 0, 0.5, 0.7571]]}}, "notes_on_the_results": {"notes": ["The formation energy is relative to ω-Ti (lower in r²SCAN than its usual form), ferromagnetic bcc Fe, fcc Ir, fcc Ag and fcc Al."]}, "run_times": {"relaxation_and_ground_state": ["The learned potential PET-OMat, first guess at the structure, which DFT may not use (8 atoms): 15 s on 4 vCPUs (Intel Xeon).", "r²SCAN single point, 11 runs: from 12 s (8 atoms, 256 k-points, light settings) to 2.1 min (16 atoms, 128 k-points, spin-polarised, light settings) on 4 vCPUs (Intel Xeon), summing to 9.7 min.", "r²SCAN single point, 2 runs (16 atoms, spin-polarised): 21 s (128 k-points, light settings) and 59 s (392 k-points) on 16 vCPUs (Intel Xeon).", "r²SCAN relaxation, 5 runs (spin-polarised): from 24 s (8 atoms, 360 k-points, 5 steps) to 76 s (16 atoms, 200 k-points, 6 steps) on 16 vCPUs (Intel Xeon), summing to 4.5 min.", "r²SCAN single point (8 atoms, 256 k-points, spin-polarised, light settings): 66 s on 4 vCPUs (Intel Xeon).", "r²SCAN single point with band energies (16 atoms, 392 k-points, bands at 113 k-points, spin-polarised): 75 s on 16 vCPUs (Intel Xeon).", "r²SCAN single point with density of states (16 atoms, 5×5×5 k-mesh, 10×10×10 k-mesh for the density of states, spin-polarised): 64 s on 16 vCPUs (Intel Xeon).", "r²SCAN+SOC single point with density of states (16 atoms, 5×5×5 k-mesh, 10×10×10 k-mesh for the density of states): 56 s on 16 vCPUs (AMD EPYC).", "Together these used 3.2 vCPU-hours."]}}